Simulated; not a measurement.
{"formula": "Ba4N2ICl", "space_group": "R-3m", "property": "electric field gradients and quadrupole couplings", "method": {"name": "r²SCAN+rVV10", "program": "dft", "known_error": "In our tests on 74 crystals, 83 quadrupole couplings of various elements lay typically 10% from the measured ones, and within 25% four times in five, though small ones can be far off."}, "notes": ["The gradients are for atoms at rest. Vzz is the tensor's principal value of largest size. A coupling is the size of eQVzz/h, for the isotope's tabulated quadrupole moment Q (Stone, IAEA, INDC(NDS)-0833, 2021). A site's number counts its element's sites in the structure's order.", "Spin–orbit coupling is left out, which can move the gradients at and beside I. In our tests it moved some heavy elements' by next to nothing, and Bi's in Bi₂Se₃ by over half.", "The remaining notes are on the crystal's structure and ground state.", "The gap in r²SCAN+rVV10 is typically 20 to 30% too narrow, by our tests."], "structure": {"cell": {"a": 4.128, "c": 47.565}, "sites": [["Ba", "6c", 0, 0, 0.1184], ["Ba", "6c", 0, 0, 0.3905], ["N", "6c", 0, 0, 0.2455], ["I", "3a", 0, 0, 0], ["Cl", "3b", 0, 0, 0.5]], "relaxed_in": "r²SCAN+rVV10", "starting_structure": "a calculated one, made by putting other elements into a structure from the Materials Project or the Crystallography Open Database and relaxing it with the learned potential PET-OMat"}, "values": {"sites": {"Ba1": {"Vzz_1e21_V_per_m2": 1.21, "asymmetry": 0.0, "isotope": "137Ba", "quadrupole_coupling_size_MHz": 6.91, "highest_NQR_line_MHz": 3.46}, "Ba2": {"Vzz_1e21_V_per_m2": -0.149, "asymmetry": 0.0, "isotope": "137Ba", "quadrupole_coupling_size_MHz": 0.851, "highest_NQR_line_MHz": 0.426}, "N": {"Vzz_1e21_V_per_m2": 0.88, "asymmetry": 0.0, "isotope": "14N", "quadrupole_coupling_size_MHz": 0.434, "highest_NQR_line_MHz": 0.325}, "I": {"Vzz_1e21_V_per_m2": 14.7, "asymmetry": 0.0, "isotope": "127I", "quadrupole_coupling_size_MHz": 244, "highest_NQR_line_MHz": 73.3}, "Cl": {"Vzz_1e21_V_per_m2": 0.89, "asymmetry": 0.0, "Vzz_axis": "along c", "isotope": "35Cl", "quadrupole_coupling_size_MHz": 1.75, "highest_NQR_line_MHz": 0.874}}}, "ground_state": {"method": "r²SCAN+rVV10", "program": "dft", "energy_above_hull_meV_per_atom": 2, "magnetic_order": "none"}, "notes_on_the_results": {"notes": ["By Löwdin's projections, Cl's p orbital along the axis of Vzz holds 1.80 electrons, and the two across it 1.83 each on average. These counts move charge from anions to cations, so they compare only between sites with like neighbours, and to about 0.03 electron. In our tests an imbalance of under 0.2 electron followed the gradient poorly."]}, "run_times": {"this_property": ["r²SCAN+rVV10 single point with electric field gradients (8 atoms, 196 k-points): 22 s on 4 vCPUs (Intel Xeon).", "r²SCAN+rVV10 single point (8 atoms, 196 k-points): 30 s on 4 vCPUs (Intel Xeon).", "Together these used 3.5 vCPU-minutes."]}}